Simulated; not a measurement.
{"formula": "SrScPuO6", "space_group": "P-31c", "property": "electric field gradients and quadrupole couplings", "method": {"name": "r²SCAN+U (U = 1 eV on Pu)", "program": "dft", "known_error": "In our tests on 74 crystals, none a known magnet or with a U, 83 quadrupole couplings lay typically 10% from the measured ones, but small ones can be far off, and in four salts with nearly degenerate d orbitals Fe's Mössbauer splittings were mostly 1.6 to 3 times too large."}, "notes": ["The gradients are for atoms at rest. Vzz is the tensor's principal value of largest size. A coupling is the size of eQVzz/h, for the isotope's tabulated quadrupole moment Q (Stone, IAEA, INDC(NDS)-0833, 2021).", "Spin–orbit coupling is left out, which can move the gradients at and beside Pu. In our tests it moved some heavy elements' by next to nothing, and Bi's in Bi₂Se₃ by over half.", "The gradients are those of the magnetic state, whose order, uneven filling of the orbitals or slight distortion can give a site a gradient or an asymmetry that the structure's symmetry forbids. Where it makes a site's atoms differ, the largest is given. An NQR line leaves out the hyperfine field of that order, which would split it.", "The remaining notes are on the crystal's structure and ground state.", "With spin–orbit coupling a gap in r²SCAN+U is usually too narrow, so it needn't be nearer the real one than the gap without.", "r²SCAN+U can choose the wrong magnetic order, or give one to a crystal that really has none."], "caution": "The crystal's structure or ground state is in some doubt; see the notes after the results.", "values": {"sites": {"Sr": {"Vzz_1e21_V_per_m2": -1.62, "asymmetry": 0.0, "isotope": "87Sr", "quadrupole_coupling_size_MHz": 11.9, "highest_NQR_line_MHz": 1.99}, "Sc": {"Vzz_1e21_V_per_m2": 1.91, "asymmetry": 0.0, "Vzz_axis": "along c", "isotope": "45Sc", "quadrupole_coupling_size_MHz": 10.1, "highest_NQR_line_MHz": 2.17}, "Pu": {"Vzz_1e21_V_per_m2": null}, "O": {"Vzz_1e21_V_per_m2": 4.86, "asymmetry": 0.09, "isotope": "17O", "quadrupole_coupling_size_MHz": 3.01, "highest_NQR_line_MHz": 0.901}}}, "structure": {"cell": {"a": 5.512, "c": 10.406}, "sites": [["Sr", "2b", 0, 0, 0], ["Sc", "2c", "1/3", "2/3", 0.25], ["Pu", "2d", "2/3", "1/3", 0.25], ["O", "12i", 0.0151, 0.3771, 0.6461]], "relaxed_in": "r²SCAN+U (U = 1 eV on Pu)", "starting_structure": "a calculated one from the Alexandria database"}, "ground_state": {"method": "r²SCAN+U", "program": "dft", "energy_above_hull_meV_per_atom": 74, "magnetic_order": "ferromagnetic", "kind_of_order_is_decided_in_this_method": false}, "notes_on_the_results": {"notes": ["In 10²¹ V/m², Vzz comes out as +22.5 (asymmetry 0.00) at Pu. That isn't given as a value, since the f shell may be partly filled, and this calculation can't be relied on for which of its orbitals are filled.", "The remaining notes are on the crystal's structure and ground state.", "The ground state's moments on plutonium are the spins alone, without the orbital moments that spin–orbit coupling brings. The real moments on plutonium, and their order, may be quite different, or they may vanish.", "The magnetic order is undecided, since the lowest states are too close to rank with confidence.", "The gap depends on the order: in r²SCAN+U and on the same k-points, another state, with opposed spins and no net moment, has a gap that is 0.07 eV wider.", "The electrons with a U may settle in several states, and this is the lowest that a search found in this cell."]}, "run_times": {"this_property": ["r²SCAN+U single point with electric field gradients (18 atoms, 196 k-points, spin-polarised): 16 s on 16 vCPUs (AMD EPYC)."]}}